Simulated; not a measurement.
{"material": "amorphous SiO₂/largely crystalline HfO₂ with an oxide layer of 50% Pr and 50% W", "family": "dipole layers between amorphous silica and largely crystalline hafnia", "design": {"dopant": "Pr", "codopant": "W", "share": 50}, "added_cations_1e14_per_cm2": {"Pr": 3.63, "W": 3.63}, "method": "Learned potentials made this structure. NEP89 quenched the two films, and PET-MAD relaxed them, and then, with every mass set to 25 u, melted the middle of the stack at 5000 K, held it at 3200 K for 4.5 ps, cooled it to 1400 K in 9 ps and then to 100 K, and relaxed it. r²SCAN in our DFT code at 500 eV (PAW, Γ point, dipole correction) then relaxed it for up to 12 steps, towards 0.12 eV/Å. Atoms tagged 0 stayed where the potentials put them, and those tagged 2 moved as one body. The undoped stacks' and crystalline oxides' values were calculated beforehand in our DFT code, with the same PAW files. A threshold shift is the vacuum step of a blank, which is the same stack with a layer of HfO₂, less this stack's. The learned potential is poor for open 4f shells, so it melted La in place of Pr, and only the DFT relaxation tells the two apart. There Pr is trivalent, with its 4f electrons held in the core, so their levels are left out of the gap.", "check_against_measurements": "This method missed its check: for six elements, differences between mean shifts were 0.32 V off, where 0.25 was allowed and predicting no change gives 0.44. That supports a large change's direction, and not its size. The other quantities are unchecked. No measured shift was compared for Pr. No measured shift was compared for W.", "limits": "There is no silicon channel, gate metal or fixed charge, and the layer was put at the interface by hand. The potentials have no explicit long-range electrostatics. PET-MAD's energies favour large dipoles more than r²SCAN's do, so it probably exaggerates differences between layers. The slab's free faces can set its gap. The melt's height is fixed by an assumed volume for each oxide, which the added thickness mostly repeats.", "note": "This is one small glass. Its step scatters from glass to glass by 0.6 to 1.2 V, depending on the layer, so only the mean of many is a prediction. A state's shares are as our DFT code divides it among the atoms, and another division would give other shares.", "caution": "Some of these results are doubtful; see the notes after them.", "zero_of_the_shifts": "The blank only adds HfO₂ to HfO₂, which should shift nothing, yet its vacuum step lies 0.26 ± 0.05 V from that of the stack with no layer, for an unknown cause. So the zero of these shifts is unsure by about that much, and those from the blank were mostly more negative than the measured ones.", "threshold_shift_of_all_cells_V": {"mean": -0.408, "standard_error": 0.081, "cells": 127, "mean_from_the_stack_with_no_layer": -0.145}, "r2SCAN": {"vacuum_step_hafnia_less_silica_eV": -0.808, "slab_gap_eV": 3.266, "highest_filled_state_shares": {"O": 0.96, "Si": 0.0, "Hf": 0.04, "W": 0.0, "Pr": 0.0}, "lowest_empty_state_shares": {"O": 0.39, "Si": 0.02, "Hf": 0.01, "W": 0.55, "Pr": 0.03}, "threshold_shift_V": -0.531, "largest_force_left_eV_per_angstrom": 0.101, "dopants": {"Pr": {"effective_coordination_number": 5.58, "oxygen_bond_angstrom": 2.429, "share_of_its_oxygens_on_Si": 0.48, "share_of_its_oxygens_on_Hf": 0.43}, "W": {"effective_coordination_number": 4.39, "oxygen_bond_angstrom": 1.839, "share_of_its_oxygens_on_Si": 0.22, "share_of_its_oxygens_on_Hf": 0.33}}, "Si_O_Si_bridges": 43, "oxygens_on_one_Si": 11, "O_O_bonds": 0}, "structure_from_the_learned_potentials": {"cell_angstrom": [10.5, 10.5, 30.0], "elements": "O Si O O O O Si O O O Si O O O Si O O Si O Si O Si O O O Si O Si Si O Si Si O O O O Si O O O O O Si O O O O O Si Si Si Si O O O O O O O O Si O O Si Si Si O O Si O Si O Hf O O O Hf Hf Hf O O O Hf Hf O O O Hf Hf O O Hf O O O O Hf O O Hf Hf Hf O O O O O O Hf O Hf O O O O O Hf O Hf Hf O Hf O Hf O O O O O O Hf O Hf O O O O O Hf Hf O O O O O O O O O O O O O W Pr O O W O O Pr W O O O W O Pr O Pr", "tags": "10101111011001011011101010001011110111000010000100101010010000010110110022222221112212211212111112211222112221112121212121212121221122121211121111111111111111111111111111", "positions_angstrom": [[4.286, 3.001, 12.474], [9.276, 6.598, 8.734], [10.039, 9.187, 11.876], [2.996, 5.014, 5.017], [8.109, 2.809, 10.577], [6.926, 9.618, 13.063], [9.292, 2.565, 11.682], [8.757, 1.242, 12.529], [1.563, 6.036, 6.748], [8.732, 6.273, 10.182], [1.133, 9.253, 11.829], [9.256, 2.443, 7.301], [2.486, 1.594, 8.741], [4.375, 9.115, 13.808], [8.118, 1.306, 7.19], [1.543, 10.082, 10.46], [2.814, 3.429, 10.341], [5.619, 5.34, 8.288], [5.473, 2.646, 10.104], [2.775, 0.324, 9.764], [8.478, 0.645, 17.479], [3.418, 9.474, 7.271], [7.3, 3.8, 14.214], [8.483, 7.932, 8.215], [6.512, 7.568, 14.601], [4.455, 5.193, 5.72], [5.246, 6.572, 5.357], [1.819, 4.564, 6.084], [6.776, 6.627, 15.896], [4.248, 5.209, 7.378], [4.07, 2.594, 10.933], [1.199, 3.681, 10.133], [1.107, 5.189, 10.752], [0.275, 2.584, 10.974], [0.328, 7.123, 8.68], [1.126, 6.375, 16.304], [7.204, 0.671, 12.544], [3.526, 5.907, 11.731], [0.644, 3.569, 8.588], [4.739, 2.2, 7.434], [10.146, 8.079, 6.306], [4.772, 8.794, 6.695], [5.748, 8.441, 13.449], [6.522, 4.073, 7.769], [7.016, 1.912, 6.156], [3.622, 9.763, 8.874], [6.17, 6.789, 7.816], [6.811, 0.53, 10.966], [5.922, 2.996, 6.678], [5.887, 7.631, 6.442], [6.903, 1.861, 10.027], [8.675, 8.676, 6.79], [3.616, 1.006, 11.005], [8.685, 10.321, 6.839], [1.802, 9.907, 13.158], [0.257, 4.085, 5.981], [2.465, 3.141, 6.605], [5.751, 7.393, 12.084], [2.119, 8.528, 7.124], [7.323, 1.287, 8.605], [10.026, 3.853, 7.435], [3.101, 0.407, 6.538], [5.366, 3.873, 5.418], [5.13, 5.894, 11.542], [0.922, 7.451, 7.187], [5.765, 3.418, 13.469], [5.887, 4.817, 12.502], [9.201, 5.213, 7.835], [1.906, 6.114, 11.844], [5.433, 5.55, 9.934], [3.167, 1.871, 7.286], [7.318, 8.254, 5.952], [9.688, 2.367, 23.454], [8.333, 9.371, 24.914], [3.082, 5.867, 24.924], [8.333, 5.867, 24.915], [9.701, 5.866, 23.447], [7.031, 4.114, 24.553], [9.701, 9.368, 23.445], [9.883, 5.781, 21.366], [0.301, 1.823, 16.541], [7.025, 9.811, 21.06], [1.786, 7.617, 24.554], [7.038, 7.618, 24.545], [0.018, 7.074, 18.758], [8.274, 0.631, 22.964], [5.883, 2.369, 24.982], [4.861, 7.032, 17.861], [6.768, 7.886, 21.121], [3.025, 4.11, 22.973], [1.822, 5.797, 20.51], [1.778, 0.619, 24.561], [1.683, 0.11, 18.245], [4.532, 9.172, 21.393], [7.119, 5.071, 20.359], [4.48, 5.886, 21.388], [3.698, 0.079, 17.623], [0.63, 2.367, 24.983], [5.554, 4.115, 23.169], [5.384, 4.318, 20.534], [0.645, 4.045, 20.879], [4.448, 5.868, 23.451], [0.305, 4.115, 23.171], [5.893, 5.872, 24.974], [3.003, 7.085, 18.732], [9.616, 2.448, 21.349], [3.037, 7.619, 22.97], [5.552, 0.621, 23.169], [4.436, 2.369, 23.46], [7.124, 1.53, 19.768], [1.616, 0.433, 20.34], [5.386, 7.572, 19.693], [5.894, 9.366, 24.975], [1.706, 2.365, 20.704], [5.563, 7.619, 23.157], [10.172, 0.575, 19.41], [7.031, 0.62, 24.552], [5.661, 10.468, 18.535], [4.448, 9.369, 23.453], [1.506, 5.775, 18.272], [3.074, 2.37, 24.942], [3.317, 7.504, 20.72], [8.275, 4.108, 22.965], [8.665, 0.748, 20.805], [0.641, 5.871, 24.978], [3.515, 0.369, 19.741], [3.082, 9.37, 24.925], [4.945, 2.406, 21.227], [0.304, 0.622, 23.17], [3.023, 0.631, 22.974], [4.668, 3.804, 16.818], [4.086, 8.634, 16.959], [1.78, 4.114, 24.56], [8.325, 2.369, 24.933], [1.666, 7.698, 11.659], [0.315, 7.618, 23.161], [6.193, 0.636, 16.039], [8.288, 7.62, 22.96], [5.37, 0.517, 20.574], [10.393, 7.62, 20.664], [9.729, 9.473, 21.369], [0.64, 9.365, 24.976], [2.874, 0.181, 15.791], [8.348, 7.562, 20.064], [2.25, 3.383, 14.621], [9.386, 3.809, 12.693], [6.731, 3.051, 17.38], [2.746, 4.582, 16.929], [1.695, 8.766, 20.688], [3.258, 6.152, 14.748], [8.858, 6.352, 13.35], [1.291, 5.679, 13.295], [0.143, 9.546, 16.315], [8.844, 4.803, 14.185], [2.331, 8.488, 15.144], [4.376, 1.974, 17.506], [10.313, 4.464, 15.129], [6.738, 1.242, 17.557], [5.425, 5.748, 16.236], [4.846, 4.837, 18.675], [3.375, 1.183, 13.897], [1.888, 5.071, 15.048], [6.893, 7.359, 17.351], [4.92, 3.295, 14.87], [0.155, 4.364, 18.964], [10.436, 0.407, 17.406], [6.234, 1.771, 13.21], [8.475, 5.666, 18.646], [8.1, 5.709, 15.821], [8.356, 7.862, 11.62]]}, "structure_after_r2SCAN": {"cell_angstrom": [10.5, 10.5, 30.0], "elements": "O Si O O O O Si O O O Si O O O Si O O Si O Si O Si O O O Si O Si Si O Si Si O O O O Si O O O O O Si O O O O O Si Si Si Si O O O O O O O O Si O O Si Si Si O O Si O Si O Hf O O O Hf Hf Hf O O O Hf Hf O O O Hf Hf O O Hf O O O O Hf O O Hf Hf Hf O O O O O O Hf O Hf O O O O O Hf O Hf Hf O Hf O Hf O O O O O O Hf O Hf O O O O O Hf Hf O O O O O O O O O O O O O W Pr O O W O O Pr W O O O W O Pr O Pr", "tags": "10101111011001011011101010001011110111000010000100101010010000010110110022222221112212211212111112211222112221112121212121212121221122121211121111111111111111111111111111", "positions_angstrom": [[4.286, 2.966, 12.394], [9.276, 6.598, 8.734], [9.941, 9.126, 11.704], [2.996, 5.014, 5.017], [8.047, 2.8, 10.595], [6.873, 9.567, 12.996], [9.25, 2.516, 11.667], [8.735, 1.164, 12.472], [1.563, 6.036, 6.748], [8.707, 6.263, 10.167], [1.026, 9.232, 11.648], [9.256, 2.443, 7.301], [2.486, 1.594, 8.741], [4.281, 9.085, 13.685], [8.118, 1.306, 7.19], [1.428, 10.119, 10.316], [2.772, 3.42, 10.324], [5.619, 5.34, 8.288], [5.421, 2.612, 10.031], [2.734, 0.311, 9.731], [8.208, 0.441, 17.179], [3.418, 9.474, 7.271], [7.214, 3.761, 14.205], [8.483, 7.932, 8.215], [6.426, 7.51, 14.498], [4.455, 5.193, 5.72], [5.246, 6.572, 5.357], [1.819, 4.564, 6.084], [6.656, 6.566, 15.802], [4.248, 5.209, 7.378], [4.032, 2.572, 10.871], [1.159, 3.666, 10.135], [1.044, 5.169, 10.737], [0.228, 2.558, 10.949], [0.328, 7.123, 8.68], [1.166, 6.401, 16.055], [7.172, 0.623, 12.491], [3.464, 5.904, 11.667], [0.644, 3.569, 8.588], [4.739, 2.2, 7.434], [10.146, 8.079, 6.306], [4.772, 8.794, 6.695], [5.667, 8.419, 13.366], [6.522, 4.073, 7.769], [7.016, 1.912, 6.156], [3.622, 9.763, 8.874], [6.17, 6.789, 7.816], [6.746, 0.504, 10.923], [5.922, 2.996, 6.678], [5.887, 7.631, 6.442], [6.861, 1.847, 10.014], [8.675, 8.676, 6.79], [3.551, 0.985, 10.992], [8.685, 10.321, 6.839], [1.701, 9.876, 12.974], [0.257, 4.085, 5.981], [2.465, 3.141, 6.605], [5.691, 7.378, 12.003], [2.119, 8.528, 7.124], [7.323, 1.287, 8.605], [10.026, 3.853, 7.435], [3.101, 0.407, 6.538], [5.366, 3.873, 5.418], [5.067, 5.87, 11.51], [0.922, 7.451, 7.187], [5.709, 3.371, 13.41], [5.829, 4.808, 12.478], [9.201, 5.213, 7.835], [1.851, 6.164, 11.751], [5.401, 5.522, 9.915], [3.167, 1.871, 7.286], [7.318, 8.254, 5.952], [9.317, 2.227, 23.128], [7.962, 9.231, 24.588], [2.712, 5.727, 24.598], [7.962, 5.726, 24.59], [9.33, 5.726, 23.121], [6.661, 3.974, 24.227], [9.33, 9.228, 23.12], [9.477, 5.641, 21.014], [-0.032, 1.71, 16.242], [6.705, 9.605, 20.767], [1.415, 7.476, 24.228], [6.667, 7.477, 24.22], [-0.237, 6.927, 18.391], [7.904, 0.491, 22.638], [5.512, 2.229, 24.656], [4.647, 6.947, 17.671], [6.651, 7.593, 20.779], [2.654, 3.969, 22.647], [1.382, 5.79, 20.257], [1.407, 0.479, 24.235], [1.425, 0.08, 17.94], [4.081, 9.135, 21.104], [6.73, 5.397, 20.306], [4.033, 5.687, 21.071], [3.463, -0.012, 17.379], [0.26, 2.227, 24.658], [5.183, 3.975, 22.843], [5.155, 4.234, 20.378], [0.316, 3.918, 20.594], [4.078, 5.727, 23.126], [-0.066, 3.974, 22.845], [5.522, 5.732, 24.648], [2.792, 6.843, 18.495], [9.288, 2.293, 21.028], [2.666, 7.479, 22.644], [5.182, 0.481, 22.844], [4.066, 2.228, 23.135], [6.852, 1.384, 19.469], [1.344, 0.336, 20.018], [5.057, 7.525, 19.506], [5.523, 9.226, 24.65], [1.398, 2.28, 20.385], [5.193, 7.479, 22.832], [9.897, 0.408, 19.109], [6.66, 0.48, 24.227], [5.424, 10.283, 18.265], [4.077, 9.229, 23.128], [1.257, 5.651, 17.99], [2.703, 2.23, 24.616], [3.048, 7.442, 20.453], [7.904, 3.968, 22.639], [8.367, 0.544, 20.488], [0.27, 5.731, 24.652], [3.248, 0.314, 19.448], [2.711, 9.23, 24.6], [4.692, 2.284, 20.932], [-0.066, 0.481, 22.844], [2.653, 0.491, 22.649], [4.566, 3.689, 16.684], [3.793, 8.517, 16.763], [1.409, 3.974, 24.234], [7.954, 2.229, 24.607], [1.652, 7.726, 11.416], [-0.056, 7.478, 22.835], [5.921, 0.525, 15.767], [7.917, 7.479, 22.634], [5.096, 0.357, 20.3], [10.185, 7.465, 20.338], [9.437, 9.301, 21.07], [0.27, 9.224, 24.651], [2.67, 0.134, 15.572], [8.192, 7.542, 19.655], [2.119, 3.357, 14.214], [9.345, 3.733, 12.71], [6.586, 2.922, 17.16], [2.572, 4.397, 16.688], [1.406, 8.671, 20.3], [3.333, 5.959, 14.536], [8.848, 6.274, 13.396], [1.209, 5.906, 13.23], [-0.03, 9.431, 16.006], [8.796, 4.714, 14.204], [2.166, 8.421, 14.915], [4.277, 1.852, 17.346], [10.267, 4.395, 15.141], [6.477, 1.094, 17.306], [5.329, 5.644, 16.097], [4.719, 4.722, 18.5], [3.289, 1.102, 13.686], [1.899, 5.005, 14.851], [6.688, 7.326, 17.236], [4.803, 3.198, 14.762], [-0.128, 4.236, 18.666], [10.164, 0.277, 17.1], [6.218, 1.737, 13.144], [8.275, 5.558, 18.443], [8.003, 5.658, 15.818], [8.281, 7.724, 11.728]]}, "notes_on_the_results": {"known_limit": "Where our DFT code holds a lanthanide's 4f shell in the core, it uses pslibrary's PAW files with an added f projector. That projector was set by agreement with VASP, so a repeat in VASP isn't wholly independent. "}, "run_times": ["melt and quench of 2 cells with the learned potential PET-MAD, 64 runs (170 atoms): 2,576 to 5,684 s each on 4 vCPUs (AMD EPYC, Intel Xeon).", "r²SCAN relaxation in our DFT code, 128 runs (170 atoms): 158 to 1,750 s each on 16 vCPUs (AMD EPYC, Intel Xeon).", "HSE06 single point in our DFT code, 4 runs (170 atoms): 580 to 999 s each on 16 vCPUs (AMD EPYC, Intel Xeon)."]}